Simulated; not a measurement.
{"formula": "Mg(OH)2", "space_group": "P-3m1", "property": "the elastic constants, and the bulk, shear and Young's moduli", "method": {"name": "small strains, starting from the crystal as relaxed in r²SCAN+rVV10", "program": "our DFT code", "run_in": "r²SCAN+rVV10", "as_run": ["Our DFT code strained the relaxed crystal, in r²SCAN+rVV10."], "by_quantity": ["bulk modulus: r²SCAN+rVV10, Hill's mean"], "in_general": "The cell is strained slightly along each independent direction, its atoms are relaxed, and the elastic constants are read from the stresses, in the ground state's own method and magnetic order. The moduli are Hill's means for a dense polycrystal at 0 K. They say how a perfect crystal gives at first, and nothing of when it yields or breaks. Our DFT code, VASP or ABINIT gives the forces and stresses, and our own scripts fit the constants to them. Outside our DFT code they also relax the atoms, and they correct VASP's stress for its cutoff."}, "notes": ["Our DFT code strained the relaxed crystal, in r²SCAN+rVV10."], "structure": {"cell": {"a": 3.134, "c": 4.612}, "sites": [["Mg", "1a", 0, 0, 0], ["O", "2d", "1/3", "2/3", 0.2249], ["H", "2d", "1/3", "2/3", 0.4333]], "relaxed_in": "r²SCAN+rVV10", "starting_structure": "a measured one from the Crystallography Open Database"}, "values": {"bulk_modulus_in_GPa": 61, "shear_modulus_in_GPa": 46, "Young's_modulus_in_GPa": 109}, "notes_on_the_results": {"notes": ["Elastic constants in GPa (atoms relaxed under strains of about 1%, x along a and y in the plane of a and b): C₁₁ = 177, C₁₂ = 50.4, C₁₃ = 17.1, C₃₃ = 79.5, C₄₄ = 31.8, C₁₄ = −2.7.", "A polycrystal, by Hill's mean: bulk modulus 61.0 GPa, shear modulus 45.6 GPa, Young's modulus 109 GPa, Poisson's ratio 0.20."]}, "run_times": {"this_calculation": ["Our DFT code, r²SCAN+rVV10 relaxation in a fixed cell for the elastic constants, 5 runs (5 atoms, 486 k-points): from 6 s (1 step) to 24 s (5 steps) on 4 vCPUs (Intel Xeon), summing to 83 s."]}}